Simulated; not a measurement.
{"formula": "Fe2Pd5Pt4", "space_group": "P2/m", "property": "orbital make-up of the electronic states", "method": {"name": "r²SCAN, with Löwdin's projections of the states", "program": "our DFT code", "known_error": "In our tests on 61 crystals, our DFT code and VASP agreed within 0.05 eV on a centre and 1 point on a share nine times in ten, but another choice of orbitals often changes a share by 10 to 60% of itself, and typically moves a centre by 0.1 eV, or by 0.3 for an early metal's d and 0.7 for a metal's p."}, "notes": ["Our DFT code projects the states on free atoms' orbitals, made orthogonal by Löwdin's method, and our own script averages over energy, so counts and shares are approximate.", "A shell's centre is the mean energy of the middle 80% of its filled states, over all its element's atoms, and its marks are the means around their 10% and 90% points. Its count includes its share of the bonds, so a formally empty shell has one too.", "Energies are from the Fermi level, and states are counted down to −12 eV. A shell may have gaps between its marks, so its centre is a mean and needn't be a level. Weight in a distant band can pull a mark far out, and the centre too.", "Densities of states are of both spins, and are converged to about 5%, except beside narrow peaks and in dips. Those at the Fermi level are averaged over about 0.1 eV, so beside a steep edge they take in its tail.", "The rest of the states lies in shells that aren't named, such as most elements' outer s, or in no orbital, as between the atoms. Most metals' empty p shells aren't projected on, so their neighbours' counts and shares take in part of that weight.", "These states are calculated without spin–orbit coupling, which would split Pt 5d.", "The remaining notes are on the crystal's structure and ground state.", "r²SCAN puts the magnetic metals Cr, Fe and Co too low in energy beside many of their compounds, so one that has been made can seem unstable, most of all where that element is among its competing phases.", "r²SCAN can give a metal moments that are too large, or that the real one lacks, and can choose the wrong order."], "values": {"filled_shells": {"Fe 3d": {"electrons_per_atom": 6.4, "centre_eV": -3.62, "lower_mark_eV": -5.7, "upper_mark_eV": -1.0}, "Pd 4d": {"electrons_per_atom": 9.3, "centre_eV": -2.58, "lower_mark_eV": -4.9, "upper_mark_eV": -0.6}, "Pt 5d": {"electrons_per_atom": 9.0, "centre_eV": -3.29, "lower_mark_eV": -5.5, "upper_mark_eV": -0.8}}, "states_at_the_fermi_level_per_eV_per_atom": 0.88, "mean_states_per_eV_per_atom_in_ranges_from_the_fermi_level": {"−1.5 to 0 eV": 1.42, "−0.3 to 0 eV": 1.11, "0 to 0.3 eV": 0.68, "0 to 1.5 eV": 0.64}, "shares_at_the_fermi_level_percent": {"Pd 4d": 46, "Pt 5d": 29, "Fe 3d": 14, "the rest": 11}, "states_at_the_fermi_level_per_eV_per_atom_of_its_element": {"Fe 3d": 0.7, "Pd 4d": 0.88, "Pt 5d": 0.71}}, "structure": {"cell": {"a": 6.882, "b": 2.719, "c": 8.812, "beta": 94.43}, "sites": [["Fe", "2m", 0.4294, 0, 0.3613], ["Pd", "1a", 0, 0, 0], ["Pd", "2m", 0.0564, 0, 0.3106], ["Pd", "2m", 0.3247, 0, 0.8418], ["Pt", "2n", 0.2457, 0.5, 0.5633], ["Pt", "2n", 0.319, 0.5, 0.1192]], "relaxed_in": "r²SCAN", "starting_structure": "a calculated one from the Alexandria database"}, "ground_state": {"method": "r²SCAN", "program": "our DFT code", "energy_above_hull_meV_per_atom": 86, "magnetic_order": "ferromagnetic"}, "notes_on_the_results": {"notes": ["Within 1.5 eV of the Fermi level the density of states, per eV and atom and averaged over about 0.1 eV, is highest (1.67) at −0.85 eV. Within 1.5 eV of the Fermi level it is lowest (0.54) at +0.60 eV."]}, "run_times": {"this_property": ["Our DFT code, r²SCAN single point with density of states (11 atoms, 260 k-points, 1,920-point k-mesh for the density of states, spin-polarised): 2.5 min on 16 vCPUs (Intel Xeon)."]}}